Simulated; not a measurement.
{"material": "amorphous SiO₂/largely crystalline HfO₂ with an oxide layer of Mg, at 10.9×10¹⁴ cations/cm²", "family": "thinner and thicker dipole layers between amorphous silica and largely crystalline hafnia", "design": {"dopant": "Mg", "codopant": null, "share": 50, "cations": 12}, "added_cations_1e14_per_cm2": {"Mg": 10.88}, "method": "Learned potentials made this structure. NEP89 quenched the two films, and PET-MAD relaxed them, and then, with every mass set to 25 u, melted the middle of the stack at 5000 K, held it at 3200 K for 4.5 ps, cooled it to 1400 K in 9 ps and then to 100 K, and relaxed it. r²SCAN at 500 eV (PAW, Γ point, dipole correction) then relaxed it for up to 12 steps, towards 0.12 eV/Å. Atoms tagged 0 stayed where the potentials put them, and those tagged 2 moved as one body. The undoped stacks' and crystalline oxides' values were calculated beforehand in the DFT code, with the same PAW files. A threshold shift is the vacuum step of a blank, which is the same stack with a layer of HfO₂, less this stack's. The blank's layer has as many cations as this one. What HSE06 adds to the blank is taken from a blank with eight. No cell was tested for whether bonds still join the silica to the hafnia.", "check_against_measurements": "At this dose the method failed its check. With La, Al and Y, mean shifts from the blank were 0.37 V off, where predicting no shift gives 0.29, though the three came out in the measured order. From the stack with no layer, which wasn't the check's zero, they were 0.20 V off. The measured values were interpolated or scaled from other doses, and the other elements and quantities are unchecked at this one. Measured with Mg alone, in other stacks: −0.2 V (Ritzenthaler et al., ICICDT 2015) and −0.5 V (Sato et al., VLSI Symposium 2008), both at unknown doses.", "limits": "There is no silicon channel, gate metal or fixed charge, and the layer was put at the interface by hand. The potentials have no explicit long-range electrostatics. PET-MAD's energies favour large dipoles more than r²SCAN's do, so it probably exaggerates differences between layers. The slab's free faces can set its gap. The melt's height is fixed by an assumed volume for each oxide, which the added thickness mostly repeats.", "note": "This is one small glass. Its step scatters from glass to glass by 0.6 to 1.2 V, depending on the layer, so only the mean of many is a prediction. A state's shares are as the DFT code divides it among the atoms, and another division would give other shares.", "zero_of_the_shifts": "The blank only adds HfO₂ to HfO₂, which should shift nothing, yet its vacuum step lies 0.41 ± 0.05 V from that of the stack with no layer, for an unknown cause. So the zero of these shifts is unsure by about that much, and those from the blank were mostly more negative than the measured ones.", "threshold_shift_of_all_cells_V": {"mean": -0.498, "standard_error": 0.091, "cells": 128, "mean_from_the_stack_with_no_layer": -0.088}, "r2SCAN": {"vacuum_step_hafnia_less_silica_eV": 0.442, "slab_gap_eV": 3.716, "highest_filled_state_shares": {"O": 0.95, "Si": 0.0, "Hf": 0.04, "Mg": 0.0}, "lowest_empty_state_shares": {"O": 0.65, "Si": 0.27, "Hf": 0.02, "Mg": 0.07}, "threshold_shift_V": -1.851, "largest_force_left_eV_per_angstrom": 0.815, "dopants": {"Mg": {"effective_coordination_number": 4.37, "oxygen_bond_angstrom": 2.05, "share_of_its_oxygens_on_Si": 0.54, "share_of_its_oxygens_on_Hf": 0.54}}, "Si_O_Si_bridges": 39, "oxygens_on_one_Si": 18, "O_O_bonds": 0}, "structure_from_the_learned_potentials": {"cell_angstrom": [10.5, 10.5, 29.0], "elements": "O O Si O O O O O O O Si O O O Si Si O O Si Si O O Si Si O O Si O Si Si O Si Si Si Si Si O Si Si O Si O Si O O O O O Si O O O O O O Si O O O O O O O Si O O Si O O O O O Hf O O Hf O O O O O Hf Hf Hf O Hf O O O O Hf O O O Hf O O Hf Hf O O O O O O O Hf O O O Hf Hf Hf O O O O O O O O Hf O O O Hf Hf Hf O Hf O Hf O O Hf O O O O Hf Hf Hf O O O Mg O Mg O O Mg O Mg Mg Mg O O O Mg Mg O O O Mg O Mg Mg Mg", "tags": "010111010010110100001001011111000111000000000101000011110111110111111000211212212211112222212211112211211212211121122121221121121222211211221221111111111111111111111111", "positions_angstrom": [[8.918, 8.432, 8.52], [5.652, 0.889, 14.621], [9.775, 1.052, 7.287], [7.404, 0.017, 10.903], [9.17, 8.733, 11.22], [4.941, 0.607, 11.22], [4.837, 8.443, 8.118], [8.512, 5.963, 13.97], [6.283, 1.078, 8.734], [0.777, 1.049, 6.7], [7.751, 9.219, 11.859], [5.702, 6.305, 5.69], [0.681, 9.66, 9.941], [5.015, 6.686, 10.131], [7.134, 6.383, 6.562], [1.043, 1.365, 12.828], [3.78, 4.45, 5.435], [2.109, 9.531, 5.575], [1.842, 8.138, 6.416], [5.511, 2.351, 8.089], [7.892, 9.569, 13.38], [2.535, 3.349, 7.389], [4.111, 5.93, 6.086], [7.734, 3.853, 10.563], [6.579, 3.515, 7.866], [0.443, 5.446, 14.556], [0.624, 0.868, 9.963], [2.725, 6.578, 11.346], [9.734, 6.665, 14.777], [9.906, 8.518, 9.828], [4.159, 5.885, 7.71], [8.142, 3.76, 7.588], [2.794, 3.078, 8.958], [4.893, 9.996, 14.815], [2.143, 5.081, 11.501], [2.118, 5.304, 14.408], [8.94, 2.442, 6.987], [2.239, 0.499, 6.273], [9.228, 8.556, 6.93], [8.087, 7.658, 6.16], [5.133, 6.892, 8.553], [8.111, 5.044, 6.563], [3.501, 2.99, 6.124], [4.367, 2.756, 9.158], [4.866, 2.257, 6.614], [0.763, 2.674, 13.703], [2.849, 6.98, 5.767], [7.157, 5.383, 10.651], [3.508, 9.333, 8.448], [3.264, 0.193, 7.554], [6.653, 6.576, 8.105], [2.259, 8.384, 7.985], [0.214, 7.136, 9.91], [0.576, 4.998, 11.743], [2.72, 4.691, 13.007], [3.487, 10.432, 11.514], [0.204, 7.961, 6.473], [2.477, 4.211, 10.098], [6.702, 2.625, 10.684], [6.768, 7.991, 11.422], [2.959, 9.082, 12.286], [0.175, 1.369, 11.412], [8.663, 4.085, 9.099], [6.304, 1.052, 10.415], [3.288, 9.67, 9.996], [2.501, 4.366, 15.623], [6.169, 6.498, 11.304], [1.886, 1.74, 9.394], [5.365, 6.269, 16.038], [9.102, 10.183, 6.678], [2.8, 1.732, 5.342], [9.939, 0.973, 8.907], [0.096, 7.86, 23.231], [5.358, 10.241, 20.006], [8.857, 2.486, 19.464], [7.095, 2.612, 23.234], [1.902, 4.935, 20.03], [1.848, 3.905, 23.606], [3.595, 1.137, 21.844], [7.079, 7.605, 17.893], [0.094, 9.111, 21.648], [3.596, 2.611, 23.232], [5.306, 1.002, 18.317], [8.974, 0.953, 18.028], [3.261, 9.754, 15.121], [8.799, 6.207, 18.185], [8.846, 1.466, 23.658], [3.595, 6.388, 21.846], [7.097, 6.387, 21.846], [8.844, 9.155, 23.606], [8.846, 5.274, 22.133], [7.106, 10.278, 18.159], [0.096, 6.389, 21.842], [1.844, 1.464, 23.656], [0.153, 9.043, 19.593], [8.831, 3.049, 14.866], [1.706, 7.809, 19.309], [0.182, 3.669, 19.39], [3.596, 7.861, 23.233], [5.345, 1.465, 23.657], [1.837, 10.246, 20.066], [9.239, 6.868, 16.321], [0.095, 1.138, 21.845], [1.883, 2.528, 19.408], [5.298, 7.748, 19.718], [5.346, 6.715, 23.658], [5.416, 6.282, 18.31], [7.095, 9.11, 21.649], [0.095, 3.862, 21.651], [3.557, 10.423, 18.155], [7.094, 8.881, 19.582], [7.144, 2.202, 15.42], [7.097, 7.86, 23.233], [3.684, 7.595, 17.744], [7.049, 2.182, 17.456], [5.341, 3.905, 23.606], [8.842, 3.907, 23.608], [3.735, 5.042, 18.038], [7.096, 1.138, 21.846], [5.417, 5.006, 19.982], [8.848, 6.714, 23.658], [5.345, 0.024, 22.133], [8.81, 4.994, 19.98], [0.118, 10.232, 17.99], [3.595, 3.861, 21.648], [3.622, 3.596, 19.467], [7.157, 3.621, 19.524], [1.844, 0.025, 22.13], [5.465, 2.431, 19.747], [5.345, 5.275, 22.134], [5.345, 9.155, 23.606], [8.844, 0.026, 22.133], [7.095, 3.86, 21.65], [2.738, 6.896, 14.471], [3.501, 8.933, 19.479], [1.844, 9.155, 23.604], [8.853, 10.283, 19.974], [0.004, 2.351, 17.501], [3.596, 9.109, 21.649], [0.096, 2.611, 23.234], [4.126, 7.772, 15.83], [1.845, 5.275, 22.134], [1.844, 6.714, 23.658], [5.957, 3.735, 15.186], [7.115, 5.007, 18.016], [2.002, 6.089, 18.447], [0.135, 5.226, 18.074], [6.548, 5.51, 14.456], [5.068, 8.581, 13.957], [2.572, 1.115, 12.14], [9.782, 4.126, 13.265], [4.06, 2.479, 17.65], [1.918, 8.1, 10.596], [9.457, 9.884, 14.421], [3.958, 7.324, 12.78], [0.635, 0.066, 13.685], [9.042, 7.754, 19.442], [5.459, 9.361, 16.253], [1.751, 9.013, 14.034], [7.355, 9.128, 16.545], [8.522, 0.221, 16.022], [5.541, 6.058, 12.706], [10.437, 8.076, 14.361], [4.274, 3.944, 16.307], [8.874, 3.838, 11.615], [1.79, 0.918, 18.315], [0.209, 3.029, 15.647], [9.817, 5.432, 10.452]]}, "structure_after_r2SCAN": {"cell_angstrom": [10.5, 10.5, 29.0], "elements": "O O Si O O O O O O O Si O O O Si Si O O Si Si O O Si Si O O Si O Si Si O Si Si Si Si Si O Si Si O Si O Si O O O O O Si O O O O O O Si O O O O O O O Si O O Si O O O O O Hf O O Hf O O O O O Hf Hf Hf O Hf O O O O Hf O O O Hf O O Hf Hf O O O O O O O Hf O O O Hf Hf Hf O O O O O O O O Hf O O O Hf Hf Hf O Hf O Hf O O Hf O O O O Hf Hf Hf O O O Mg O Mg O O Mg O Mg Mg Mg O O O Mg Mg O O O Mg O Mg Mg Mg", "tags": "010111010010110100001001011111000111000000000101000011110111110111111000211212212211112222212211112211211212211121122121221121121222211211221221111111111111111111111111", "positions_angstrom": [[8.918, 8.432, 8.52], [6.113, 0.821, 14.398], [9.775, 1.052, 7.287], [7.516, 0.178, 11.035], [9.242, 8.892, 11.182], [5.067, 0.611, 11.179], [4.837, 8.443, 8.118], [9.087, 5.97, 13.414], [6.283, 1.078, 8.734], [0.777, 1.049, 6.7], [7.818, 9.275, 11.847], [5.702, 6.305, 5.69], [0.747, 9.688, 9.868], [5.148, 6.601, 10.134], [7.134, 6.383, 6.562], [1.305, 1.409, 12.761], [3.78, 4.45, 5.435], [2.109, 9.531, 5.575], [1.842, 8.138, 6.416], [5.511, 2.351, 8.089], [8.106, 9.387, 13.385], [2.535, 3.349, 7.389], [4.111, 5.93, 6.086], [7.898, 3.889, 10.548], [6.579, 3.515, 7.866], [0.921, 5.435, 14.434], [0.654, 0.882, 9.939], [2.806, 6.608, 11.261], [10.246, 6.64, 14.382], [9.954, 8.577, 9.796], [4.159, 5.885, 7.71], [8.142, 3.76, 7.588], [2.794, 3.078, 8.958], [5.357, 9.926, 14.581], [2.248, 5.096, 11.402], [2.564, 5.195, 14.24], [8.94, 2.442, 6.987], [2.239, 0.499, 6.273], [9.228, 8.556, 6.93], [8.087, 7.658, 6.16], [5.133, 6.892, 8.553], [8.111, 5.044, 6.563], [3.501, 2.99, 6.124], [4.367, 2.756, 9.158], [4.866, 2.257, 6.614], [1.109, 2.724, 13.607], [2.849, 6.98, 5.767], [7.551, 5.565, 10.658], [3.508, 9.333, 8.448], [3.264, 0.193, 7.554], [6.653, 6.576, 8.105], [2.259, 8.384, 7.985], [0.219, 7.203, 10.081], [0.71, 4.996, 11.785], [3.035, 4.619, 12.779], [3.628, 10.441, 11.455], [0.204, 7.961, 6.473], [2.51, 4.261, 10.007], [6.758, 2.734, 10.616], [6.85, 8.107, 11.243], [3.106, 9.106, 12.245], [0.283, 1.343, 11.427], [8.663, 4.085, 9.099], [6.4, 1.142, 10.412], [3.344, 9.701, 9.977], [2.908, 4.167, 15.409], [6.386, 6.554, 11.223], [1.893, 1.754, 9.365], [6.153, 6.224, 15.608], [9.102, 10.183, 6.678], [2.8, 1.732, 5.342], [9.939, 0.973, 8.907], [0.824, 7.378, 22.777], [6.118, 9.794, 19.58], [9.51, 2.05, 19.094], [7.823, 2.13, 22.78], [2.583, 4.512, 19.499], [2.576, 3.423, 23.152], [4.324, 0.654, 21.39], [7.735, 7.196, 17.526], [0.822, 8.629, 21.194], [4.324, 2.128, 22.778], [5.974, 0.482, 17.93], [9.708, 0.574, 17.637], [3.765, 9.757, 15.033], [9.459, 5.825, 17.738], [9.574, 0.984, 23.204], [4.324, 5.905, 21.392], [7.825, 5.904, 21.392], [9.572, 8.673, 23.152], [9.574, 4.792, 21.679], [7.833, 9.881, 17.721], [0.824, 5.907, 21.388], [2.572, 0.982, 23.202], [0.87, 8.65, 19.123], [9.262, 3.222, 14.891], [2.334, 7.332, 18.795], [0.826, 3.244, 18.964], [4.324, 7.378, 22.779], [6.073, 0.982, 23.203], [2.565, 9.77, 19.614], [9.651, 6.857, 15.876], [0.823, 0.656, 21.391], [2.509, 2.062, 19.059], [5.968, 7.29, 19.296], [6.074, 6.232, 23.204], [6.11, 5.836, 17.888], [7.823, 8.628, 21.195], [0.823, 3.379, 21.197], [4.304, 9.806, 17.767], [7.808, 8.468, 19.14], [7.696, 2.091, 15.212], [7.825, 7.377, 22.779], [4.318, 7.038, 17.359], [7.585, 1.904, 17.198], [6.069, 3.423, 23.152], [9.57, 3.424, 23.154], [4.514, 4.482, 17.561], [7.824, 0.655, 21.392], [6.143, 4.558, 19.54], [9.576, 6.232, 23.204], [6.074, -0.458, 21.679], [9.555, 4.578, 19.483], [0.857, 9.885, 17.515], [4.323, 3.378, 21.194], [4.25, 3.106, 19.055], [7.792, 3.168, 19.051], [2.572, -0.457, 21.676], [6.064, 1.986, 19.296], [6.073, 4.793, 21.68], [6.073, 8.672, 23.152], [9.572, -0.456, 21.679], [7.823, 3.377, 21.196], [3.26, 6.722, 14.356], [4.145, 8.371, 19.088], [2.572, 8.673, 23.15], [9.584, 9.843, 19.517], [0.63, 2.047, 17.168], [4.324, 8.627, 21.195], [0.824, 2.128, 22.78], [4.796, 7.572, 15.531], [2.573, 4.793, 21.68], [2.572, 6.232, 23.204], [6.38, 3.522, 14.915], [7.82, 4.611, 17.557], [2.731, 5.624, 17.869], [0.739, 4.761, 17.4], [7.049, 5.257, 14.136], [5.38, 8.585, 13.593], [2.769, 1.181, 12.011], [10.114, 3.982, 13.219], [4.468, 1.826, 17.264], [1.892, 8.165, 10.761], [9.856, 9.775, 14.088], [4.174, 7.289, 12.573], [1.014, 0.1, 13.636], [9.771, 7.338, 18.972], [6.094, 9.182, 15.906], [2.18, 9.138, 14.056], [7.994, 8.733, 16.073], [9.07, 0.151, 15.648], [5.826, 6.043, 12.612], [10.936, 8.039, 13.93], [4.662, 3.328, 15.928], [8.9, 3.749, 11.745], [2.677, 0.516, 17.835], [0.792, 3.33, 15.722], [9.606, 5.903, 11.22]]}, "run_times": ["melt and quench of 2 cells with the learned potential PET-MAD, 64 runs (168 atoms): 2,048 to 5,435 s each on 4 vCPUs (AMD EPYC, Intel Xeon).", "r²SCAN relaxation, 128 runs (168 atoms): 111 to 1,016 s each on 16 vCPUs (AMD EPYC, Intel Xeon).", "HSE06 single point, 4 runs (168 atoms): 385 to 671 s each on 16 vCPUs (AMD EPYC, Intel Xeon)."]}